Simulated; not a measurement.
{"material": "amorphous Si₇₈P₂₂ oxide", "family": "silicate glasses and oxynitrides", "design": {"base": "Si", "second": "P", "second_percent": 22, "third": null, "third_percent": 0, "fourth": null, "fourth_percent": 0, "nitrogen": 0}, "nominal_atomic_percent": {"O": 67.85, "P": 7.07, "Si": 25.08}, "method": "One cell of this glass, which learned potentials quenched from the melt and DFT then relaxed. One cell's values scatter about the glass's. Springs kept the hot anions from pairing. So fast a quench leaves more disorder than a real glass has, and the composition may really crystallise or unmix. VASP then calculated the cells in r²SCAN+rVV10 at one k-point, without spin. A cell counts as relaxed if no force is over 0.15 eV/Å. A learned potential proposes how the ions follow a strain or a field, and directions in which it slides are pinned. That can leave one cell's modulus a fifth too high. The moduli are Voigt's averages, an upper bound. Neighbours are counted within 1.32 times the cation's usual distance to its three nearest anions, and their means are over the cations. The mean bond length averages each kind of bond's median. The formation energy is from the elements' crystals and molecules, whose runs had their own cutoff and k-meshes, with no correction. The electrons' responses are plain r²SCAN's. The spectrum is of independent electrons on a finer mesh, with the empty bands raised by HSE06's shift. Tauc's line is fitted where α is 30,000 to 200,000 per cm, and no gap is given where it ends well below the cells' lowest transitions. The index is at 633 nm, from ε∞ in a finite field, with that spectrum's dispersion.", "check_against_measurements": {"summary": "Against measurements on dense films and bulk glasses of oxides and oxynitrides, this method's mean error, and its root-mean-square error in a change, were: density 1% low and 5% (45 cases); Young's modulus 18% low and 21% (29 cases); index 1% high and 3% (34 cases); dielectric constant κ 3% low and 37% (76 cases); Tauc gap 13% low and 23% (31 cases, and 1 with no value). Over amorphous materials of all sorts, they were 1% high and 2% for 50 bond lengths, and 1% high and 13% for 53 coordination numbers. No formation energy or thermal conductivity was compared.", "properties": {"density": {"bar": "met", "least_change_taken_as_resolved": "12%"}, "Young's modulus": {"bar": "missed, with an error in a change of 21% (23% among films), against a bar of 11% and 64% for predicting no change", "least_change_taken_as_resolved": "26%"}, "refractive index": {"bar": "missed, with an error in a change of 4.1% among films, against a bar of 3.5% and 19% for predicting no change", "least_change_taken_as_resolved": "7%"}, "dielectric constant κ": {"bar": "missed, with an error in a change of 37% (45% among films), against a bar of 15% and 90% for predicting no change", "least_change_taken_as_resolved": "57%"}, "Tauc gap": {"bar": "missed, with an error in a change of 23%, against a bar of 9% and 39% for predicting no change", "least_change_taken_as_resolved": "26%"}, "mean bond length": {"bar": "missed, with an error in a change of 2.7% among films, against a bar of 2% and 22% for predicting no change", "least_change_taken_as_resolved": "4%"}, "mean coordination number": {"bar": "missed, with an error in a change of 13% (15% among films), against a bar of 10% and 69% for predicting no change", "least_change_taken_as_resolved": "17%"}}}, "atoms_in_the_cell": {"O": 70, "P": 8, "Si": 25}, "density_g_per_cm3": 2.355, "youngs_modulus_gpa": 55.083, "mean_coordination": 4.03, "mean_bond_length_angstrom": 1.601, "formation_energy_ev_per_atom": -2.761, "static_dielectric_constant": 4.09, "refractive_index": 1.491, "tauc_gap_ev": 7.729, "bulk_modulus_gpa": 36.443, "shear_modulus_gpa": 22.067, "electronic_dielectric_constant": 2.199, "hse06_gap_between_levels_at_gamma_ev": 6.431, "failures": [], "structure_from_the_learned_potential": {"cubic_cell_side_angstrom": 11.342, "positions_angstrom": {"O": [[6.744, 10.264, 0.313], [0.104, 6.696, 7.624], [2.444, 10.136, 2.521], [10.721, 9.894, 5.971], [8.881, 7.099, 8.463], [8.06, 6.503, 3.351], [4.637, 5.066, 7.838], [8.808, 4.238, 1.738], [4.628, 5.738, 11.153], [0.494, 5.173, 5.18], [7.961, 1.945, 0.75], [2.777, 9.396, 6.664], [5.1, 4.965, 2.299], [4.27, 7.182, 6.239], [5.897, 10.682, 9.224], [9.97, 0.204, 7.717], [2.19, 5.288, 7.107], [2.689, 4.671, 9.591], [7.257, 9.96, 4.86], [10.772, 6.871, 10.231], [4.64, 9.013, 10.735], [9.351, 4.555, 4.253], [1.604, 6.435, 2.872], [7.815, 3.716, 8.326], [7.649, 8.85, 2.272], [2.609, 9.628, 9.165], [10.13, 0.377, 10.24], [7.651, 9.207, 7.29], [3.174, 2.896, 7.677], [1.025, 10.89, 7.669], [10.447, 6.785, 3.734], [9.255, 7.101, 1.024], [3.381, 0.209, 7.712], [6.643, 4.199, 0.274], [0.991, 1.038, 2.626], [5.309, 9.562, 6.448], [8.883, 6.514, 5.771], [3.962, 7.446, 8.77], [10.149, 4.824, 8.653], [0.489, 7.729, 1.147], [2.927, 1.537, 9.87], [11.1, 3.452, 2.622], [3.051, 0.772, 0.98], [7.234, 0.118, 2.52], [5.117, 9.795, 2.311], [3.352, 7.816, 1.858], [9.662, 0.097, 1.45], [0.74, 10.865, 0.53], [6.398, 6.945, 7.745], [9.044, 3.822, 10.573], [5.358, 1.712, 8.525], [2.3, 3.266, 3.01], [10.658, 9.25, 8.549], [8.993, 2.025, 3.175], [7.967, 0.933, 9.085], [3.812, 8.852, 4.29], [10.072, 9.278, 11.287], [3.742, 3.348, 0.216], [6.751, 3.809, 3.871], [9.966, 2.395, 8.795], [4.697, 2.512, 2.925], [6.672, 6.731, 1.143], [1.328, 7.357, 5.39], [4.169, 4.082, 4.464], [7.096, 8.449, 9.763], [2.37, 7.644, 10.942], [2.184, 5.464, 0.747], [3.121, 1.667, 4.863], [1.309, 2.606, 0.582], [6.794, 0.137, 6.87]], "P": [[9.168, 6.124, 4.399], [3.43, 2.73, 3.927], [9.089, 3.777, 9.018], [9.503, 0.928, 8.97], [2.443, 10.333, 7.822], [5.387, 3.907, 3.399], [10.866, 10.129, 7.393], [6.81, 10.014, 6.234]], "Si": [[3.729, 1.628, 8.473], [5.795, 5.432, 0.87], [4.046, 8.713, 5.832], [3.701, 9.122, 2.704], [6.105, 9.563, 10.372], [8.075, 3.532, 0.505], [6.654, 10.069, 1.934], [4.84, 6.649, 7.667], [10.322, 6.492, 8.738], [1.987, 7.028, 1.281], [9.53, 3.548, 3.011], [6.493, 0.57, 8.408], [7.961, 7.315, 1.944], [3.258, 4.853, 11.09], [1.8, 11.319, 1.687], [0.68, 6.468, 4.13], [8.452, 1.025, 2.017], [3.38, 8.339, 9.98], [7.541, 7.909, 8.296], [2.778, 2.068, 0.049], [10.496, 10.777, 0.248], [1.007, 6.117, 6.429], [10.523, 7.735, 0.236], [1.024, 2.604, 2.202], [3.154, 4.468, 8.057]]}}, "structure_relaxed_by_dft": {"cubic_cell_side_angstrom": 11.342, "positions_angstrom": {"O": [[6.745, 10.267, 0.324], [0.112, 6.689, 7.624], [2.434, 10.128, 2.52], [10.751, 9.856, 5.982], [8.885, 7.083, 8.452], [8.054, 6.513, 3.345], [4.641, 5.056, 7.846], [8.821, 4.25, 1.711], [4.612, 5.754, 11.152], [0.478, 5.172, 5.182], [7.933, 1.962, 0.751], [2.787, 9.379, 6.692], [5.106, 4.97, 2.291], [4.264, 7.165, 6.239], [5.901, 10.667, 9.224], [9.984, 0.185, 7.711], [2.192, 5.27, 7.103], [2.689, 4.661, 9.589], [7.237, 9.946, 4.861], [10.762, 6.866, 10.237], [4.661, 8.984, 10.737], [9.349, 4.581, 4.234], [1.57, 6.425, 2.864], [7.836, 3.72, 8.275], [7.656, 8.868, 2.286], [2.632, 9.63, 9.181], [10.14, 0.379, 10.225], [7.657, 9.207, 7.286], [3.174, 2.882, 7.674], [1.032, 10.863, 7.691], [10.43, 6.81, 3.767], [9.25, 7.11, 1.025], [3.382, 0.201, 7.721], [6.646, 4.233, 0.257], [0.99, 1.046, 2.636], [5.313, 9.534, 6.469], [8.832, 6.507, 5.77], [3.944, 7.433, 8.767], [10.16, 4.816, 8.657], [0.483, 7.748, 1.144], [2.935, 1.532, 9.88], [11.107, 3.467, 2.631], [3.051, 0.777, 0.999], [7.225, 0.134, 2.53], [5.113, 9.792, 2.318], [3.345, 7.802, 1.881], [9.649, 0.12, 1.426], [0.736, 10.88, 0.53], [6.39, 6.959, 7.766], [9.022, 3.802, 10.54], [5.364, 1.705, 8.543], [2.314, 3.268, 3.013], [10.651, 9.239, 8.555], [8.991, 2.046, 3.16], [7.979, 0.913, 9.07], [3.807, 8.867, 4.303], [10.063, 9.287, 11.276], [3.743, 3.353, 0.223], [6.763, 3.828, 3.858], [9.967, 2.389, 8.776], [4.714, 2.522, 2.92], [6.663, 6.76, 1.142], [1.341, 7.351, 5.391], [4.186, 4.086, 4.456], [7.134, 8.46, 9.771], [2.368, 7.653, 10.956], [2.168, 5.466, 0.739], [3.148, 1.674, 4.86], [1.311, 2.614, 0.586], [6.777, 0.12, 6.869]], "P": [[9.147, 6.138, 4.402], [3.446, 2.733, 3.923], [9.095, 3.77, 8.99], [9.513, 0.919, 8.954], [2.454, 10.325, 7.838], [5.4, 3.917, 3.39], [10.878, 10.112, 7.399], [6.802, 10.003, 6.238]], "Si": [[3.735, 1.622, 8.481], [5.789, 5.458, 0.86], [4.044, 8.701, 5.841], [3.695, 9.121, 2.713], [6.12, 9.557, 10.381], [8.068, 3.544, 0.486], [6.65, 10.081, 1.948], [4.837, 6.641, 7.671], [10.33, 6.488, 8.738], [1.977, 7.031, 1.278], [9.531, 3.567, 2.997], [6.492, 0.558, 8.41], [7.957, 7.335, 1.942], [3.25, 4.853, 11.091], [1.792, 11.322, 1.696], [0.667, 6.473, 4.136], [8.442, 1.037, 2.011], [3.387, 8.33, 9.988], [7.554, 7.91, 8.298], [2.781, 2.068, 0.057], [10.493, 10.786, 0.24], [1.015, 6.108, 6.43], [10.516, 7.746, 0.234], [1.029, 2.613, 2.21], [3.158, 4.453, 8.056]]}}, "run_times": ["melt and quench on the learned potential PET-MAD-S 1.6, 6 runs (96 to 103 atoms): 3,250 to 7,016 s each on 4 vCPUs (AMD EPYC, Intel Xeon).", "r²SCAN+rVV10 relaxation in VASP, 6 runs (96 to 103 atoms): 324 to 518 s each on 16 vCPUs (AMD EPYC, Intel Xeon).", "r²SCAN response to a field in VASP, 4 runs (96 to 103 atoms): 623 to 1,949 s each on 16 vCPUs (AMD EPYC, Intel Xeon).", "r²SCAN response to a field in VASP (again, by damped steps, as the Born charges had missed their sum rule), 3 runs (99 to 103 atoms): 948 to 2,749 s each on 16 vCPUs (AMD EPYC, Intel Xeon).", "r²SCAN+rVV10 force constants in VASP, 4 runs (96 to 103 atoms): 485 to 705 s each on 16 vCPUs (AMD EPYC, Intel Xeon).", "r²SCAN+rVV10 elastic constants in VASP, 6 runs (96 to 103 atoms): 597 to 1,178 s each on 16 vCPUs (AMD EPYC).", "HSE06 levels in VASP, 4 runs (96 to 103 atoms): 113 to 207 s each on 16 vCPUs (AMD EPYC, Intel Xeon).", "r²SCAN optical spectrum in VASP, 4 runs (96 to 103 atoms): 426 to 812 s each on 16 vCPUs (AMD EPYC, Intel Xeon)."]}